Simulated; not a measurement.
{"material": "monolayer WSe₂ on Ti₂CCl₂", "family": "contacts to monolayer semiconductors", "design": {"channel": "WSe2", "contact": "Ti2CCl2", "face": null}, "system": "monolayer WSe₂ on Ti₂CCl₂", "channel": "WSe₂", "contact": "Ti₂CCl₂", "contact_structure": "chlorine-ended MXene", "contact_face": "(0001)", "method": "One unstrained sheet on a slab of the contact, relaxed in r²SCAN+rVV10 by our DFT code, with 0.1 eV of Gaussian smearing, from a structure that the learned potential PET-MAD had chosen and relaxed. The free sheet's HSE06 band edges, with spin–orbit shifts from r²SCAN in VASP, are placed by the electrostatic potential at the sheet's innermost atoms. The values are the cells' weighted mean.", "check_against_measurements": {"summary": "Against published spectra of 18 monolayers on clean conductors (such as those of Bruix et al.), hole barriers were 0.20 eV off (root mean square, and 0.64 at worst), and the change from one channel to another 0.13 eV off, while three monolayer transistors' electron barriers (Xing et al. and Liu et al.) were 0.16 to 0.63 eV under the calculated ones. The change from one contact to another is much less sure: in those spectra it was 0.23 eV off, no better than predicting no change (0.20), and in devices, mostly of thicker flakes that were calculated as one sheet, it was 0.34 eV off against 0.42, a gain that rests on one laboratory's series, with only 5 of 14 large calculated changes measured at half their size or more. One more measured contact gave no result, as its relaxation didn't settle. A later comparison, with one spectrum each of MoSSe, WSSe, PtTe₂, phosphorene, arsenene and PbI₂ (such as that of Sakano et al.), was worse: their hole barriers were 0.38 eV off (0.73 for phosphorene), and a change of channel 0.41 eV, against 0.73 for predicting none. Beyond those, only the dichalcogenides of Mo and W, PtSe₂, InSe and GaSe were compared. The other properties, the metallic compounds and most of the other contacts weren't.", "properties": {"electron barrier": {"bar": "missed, with an error of 0.23 eV in a change of contact in spectra, against 0.20 for predicting no change, though it met the bar in devices and, over all the spectra, for a change of channel", "least_change_taken_as_resolved": "0.45 eV"}, "hole barrier": {"bar": "missed, with an error of 0.23 eV in a change of contact in spectra, against 0.20 for predicting no change, though it met the bar in devices and, over all the spectra, for a change of channel", "least_change_taken_as_resolved": "0.45 eV"}}, "failed": {"a barrier's change between two contacts, against spectra": "an error in a change of 0.23 eV, against a bar of 0.40 and 0.20 for predicting no change, though it beat that against devices"}}, "limits": "This is an ideal, clean and static contact to an undoped sheet, unlike a metal that is evaporated straight onto one. The free sheet's edges are moved rigidly, which leaves out the contact's screening of the gap and the mixing of their states. Barriers read from transistors can be far lower. Only pure Fe, Co and Ni have spin, and no charge density wave is looked for. The sheet can shift one thin slab's work function by up to about 0.3 eV.", "definitions": "The electron barrier is the sheet's conduction edge less the Fermi level, and the hole barrier the Fermi level less its valence edge. The spacing is between the two facing planes of atoms. The work of separation parts the two without letting either relax.", "free_sheet": {"structure": "2H", "lattice_A": [3.299, 3.299], "ionisation_energy_eV": 5.229, "electron_affinity_eV": 3.48}, "values": {"electron_barrier_eV": 1.225, "hole_barrier_eV": 0.524, "work_function_of_slab_underside_eV": 4.62, "vacuum_level_change_on_adding_sheet_eV": 0.094, "rigid_work_of_separation_J_per_m2": 0.284, "spacing_between_outer_planes_A": 3.371}, "cells": [{"contact_thickness": "2 layers", "contact_strains": [0.0261, 0.0261], "area_A2": 9.42, "weight": 0.352, "values": {"electron_barrier_eV": 1.415, "hole_barrier_eV": 0.334, "work_function_of_slab_underside_eV": 4.784, "vacuum_level_change_on_adding_sheet_eV": 0.121, "rigid_work_of_separation_J_per_m2": 0.301, "spacing_between_outer_planes_A": 3.245}, "largest_force_eV_per_A": 0.013, "structure_from_learned_potential": {"cell_A": [[3.299, 0.0, 0.0], [-1.649, 2.857, 0.0], [0.0, 0.0, 34.802]], "symbols": ["W", "Se", "Se", "Cl", "Ti", "C", "Ti", "Cl", "Cl", "Ti", "C", "Ti", "Cl"], "positions_A": [[-0.006, 1.883, 26.136], [-0.006, 3.788, 27.802], [-0.004, 3.788, 24.472], [0.0, -0.003, 21.14], [1.651, 0.95, 19.492], [-0.0, 1.904, 18.404], [0.0, 0.0, 17.307], [1.649, 0.952, 15.67], [0.0, 0.0, 12.473], [1.649, 0.952, 10.83], [0.0, 1.904, 9.738], [0.0, 0.0, 8.641], [1.649, 0.952, 7.0]]}, "structure_after_dft": {"cell_A": [[3.299, 0.0, 0.0], [-1.649, 2.857, 0.0], [0.0, 0.0, 34.802]], "symbols": ["W", "Se", "Se", "Cl", "Ti", "C", "Ti", "Cl", "Cl", "Ti", "C", "Ti", "Cl"], "positions_A": [[-0.002, 1.892, 26.006], [-0.002, 3.797, 27.671], [-0.002, 3.797, 24.341], [-0.0, -0.0, 21.096], [1.649, 0.952, 19.446], [0.0, 1.904, 18.376], [0.0, -0.0, 17.306], [1.649, 0.952, 15.656], [0.0, 0.0, 12.551], [1.649, 0.952, 10.9], [0.0, 1.904, 9.831], [0.0, 0.0, 8.761], [1.649, 0.952, 7.11]]}}, {"contact_thickness": "2 layers", "contact_strains": [-0.0142, -0.0142], "area_A2": 113.09, "weight": 0.648, "values": {"electron_barrier_eV": 1.121, "hole_barrier_eV": 0.628, "work_function_of_slab_underside_eV": 4.531, "vacuum_level_change_on_adding_sheet_eV": 0.079, "rigid_work_of_separation_J_per_m2": 0.275, "spacing_between_outer_planes_A": 3.44}, "largest_force_eV_per_A": 0.011, "structure_from_learned_potential": {"cell_A": [[0.0, 11.427, 0.0], [-9.896, -5.714, 0.0], [0.0, 0.0, 35.242]], "symbols": ["W", "Se", "Se", "W", "Se", "Se", "W", "Se", "Se", "W", "Se", "Se", "W", "Se", "Se", "W", "Se", "Se", "W", "Se", "Se", "W", "Se", "Se", "W", "Se", "Se", "W", "Se", "Se", "W", "Se", "Se", "W", "Se", "Se", "Cl", "Cl", "Cl", "Cl", "Cl", "Cl", "Cl", "Cl", "Cl", "Cl", "Cl", "Cl", "Cl", "Ti", "Ti", "Ti", "Ti", "Ti", "Ti", "Ti", "Ti", "Ti", "Ti", "Ti", "Ti", "Ti", "C", "C", "C", "C", "C", "C", "C", "C", "C", "C", "C", "C", "C", "Ti", "Ti", "Ti", "Ti", "Ti", "Ti", "Ti", "Ti", "Ti", "Ti", "Ti", "Ti", "Ti", "Cl", "Cl", "Cl", "Cl", "Cl", "Cl", "Cl", "Cl", "Cl", "Cl", "Cl", "Cl", "Cl", "Cl", "Cl", "Cl", "Cl", "Cl", "Cl", "Cl", "Cl", "Cl", "Cl", "Cl", "Cl", "Cl", "Ti", "Ti", "Ti", "Ti", "Ti", "Ti", "Ti", "Ti", "Ti", "Ti", "Ti", "Ti", "Ti", "C", "C", "C", "C", "C", "C", "C", "C", "C", "C", "C", "C", "C", "Ti", "Ti", "Ti", "Ti", "Ti", "Ti", "Ti", "Ti", "Ti", "Ti", "Ti", "Ti", "Ti", "Cl", "Cl", "Cl", "Cl", "Cl", "Cl", "Cl", "Cl", "Cl", "Cl", "Cl", "Cl", "Cl"], "positions_A": [[-15.512, -0.118, 26.577], [-15.51, 1.786, 28.24], [-15.513, 1.785, 24.909], [-12.211, -0.119, 26.573], [-12.212, 1.785, 28.238], [-12.211, 1.783, 24.906], [-13.861, 2.737, 26.571], [-13.858, 4.64, 28.238], [-13.856, 4.643, 24.907], [-15.508, 5.592, 26.575], [-15.507, 7.496, 28.241], [-15.503, 7.499, 24.915], [-10.562, 2.734, 26.572], [-10.564, 4.638, 28.239], [-10.559, 4.637, 24.908], [-12.21, 5.594, 26.572], [-12.21, 7.497, 28.24], [-12.207, 7.502, 24.91], [-13.858, 8.453, 26.577], [-13.86, 10.357, 28.241], [-13.862, 10.359, 24.913], [-7.263, 2.734, 26.578], [-7.265, 4.64, 28.242], [-7.265, 4.637, 24.917], [-8.916, 5.593, 26.577], [-8.914, 7.497, 28.241], [-8.914, 7.496, 24.91], [-10.562, 8.451, 26.575], [-10.562, 10.355, 28.24], [-10.559, 10.355, 24.908], [-7.265, 8.45, 26.575], [-7.261, 10.353, 28.24], [-7.258, 10.352, 24.909], [-8.911, 11.304, 26.575], [-8.914, 13.209, 28.24], [-8.907, 13.205, 24.911], [0.002, 0.003, 21.419], [-0.764, 3.073, 21.423], [-3.053, 0.874, 21.418], [-5.335, -1.32, 21.421], [-7.61, -3.515, 21.421], [-1.524, 6.152, 21.422], [-3.808, 3.946, 21.411], [-6.099, 1.758, 21.407], [-8.381, -0.436, 21.422], [-2.286, 9.231, 21.421], [-4.563, 7.026, 21.418], [-6.847, 4.836, 21.406], [-9.138, 2.646, 21.414], [-8.12, 6.156, 19.736], [-8.883, -2.196, 19.74], [-1.271, 1.32, 19.739], [-3.556, -0.879, 19.738], [-5.836, -3.077, 19.738], [-9.644, 0.881, 19.738], [-2.03, 4.395, 19.738], [-4.316, 2.196, 19.733], [-6.602, -0.0, 19.736], [-0.509, 9.673, 19.737], [-2.791, 7.472, 19.739], [-5.073, 5.274, 19.732], [-7.361, 3.079, 19.731], [-9.39, -3.954, 18.621], [-0.254, 4.836, 18.622], [-2.538, 2.637, 18.62], [-4.824, 0.438, 18.619], [-7.106, -1.759, 18.621], [-1.015, 7.914, 18.621], [-3.296, 5.714, 18.619], [-5.583, 3.516, 18.616], [-7.868, 1.319, 18.618], [-1.778, -0.438, 18.621], [-4.06, 8.79, 18.622], [-6.343, 6.594, 18.619], [-8.629, 4.399, 18.618], [-0.002, 0.004, 17.495], [-0.762, 3.08, 17.496], [-3.047, 0.881, 17.495], [-5.33, -1.318, 17.496], [-7.614, -3.513, 17.496], [-1.522, 6.156, 17.496], [-3.806, 3.958, 17.494], [-6.092, 1.759, 17.493], [-8.375, -0.438, 17.496], [-2.285, 9.233, 17.496], [-4.567, 7.035, 17.495], [-6.852, 4.838, 17.493], [-9.137, 2.641, 17.494], [-8.12, 6.153, 15.821], [-8.881, -2.198, 15.821], [-1.269, 1.318, 15.821], [-3.552, -0.879, 15.821], [-5.836, -3.077, 15.821], [-9.643, 0.879, 15.821], [-2.03, 4.395, 15.821], [-4.314, 2.198, 15.821], [-6.598, 0.0, 15.821], [-0.507, 9.669, 15.821], [-2.791, 7.472, 15.821], [-5.075, 5.274, 15.821], [-7.359, 3.077, 15.821], [0.0, 0.0, 12.601], [-0.761, 3.077, 12.601], [-3.045, 0.879, 12.601], [-5.329, -1.318, 12.601], [-7.612, -3.516, 12.601], [-1.522, 6.153, 12.601], [-3.806, 3.956, 12.601], [-6.09, 1.758, 12.601], [-8.374, -0.44, 12.601], [-2.284, 9.23, 12.601], [-4.568, 7.032, 12.601], [-6.851, 4.835, 12.601], [-9.135, 2.637, 12.601], [-8.12, 6.153, 10.922], [-8.881, -2.198, 10.922], [-1.269, 1.318, 10.922], [-3.552, -0.879, 10.922], [-5.836, -3.077, 10.922], [-9.643, 0.879, 10.922], [-2.03, 4.395, 10.922], [-4.314, 2.198, 10.922], [-6.598, 0.0, 10.922], [-0.507, 9.669, 10.922], [-2.791, 7.472, 10.922], [-5.075, 5.274, 10.922], [-7.359, 3.077, 10.922], [-9.389, -3.956, 9.802], [-0.254, 4.835, 9.802], [-2.538, 2.637, 9.802], [-4.821, 0.44, 9.802], [-7.105, -1.758, 9.802], [-1.015, 7.911, 9.802], [-3.299, 5.714, 9.802], [-5.582, 3.516, 9.802], [-7.866, 1.318, 9.802], [-1.776, -0.44, 9.802], [-4.06, 8.79, 9.802], [-6.344, 6.593, 9.802], [-8.628, 4.395, 9.802], [0.0, 0.0, 8.678], [-0.761, 3.077, 8.678], [-3.045, 0.879, 8.678], [-5.329, -1.318, 8.678], [-7.612, -3.516, 8.678], [-1.522, 6.153, 8.678], [-3.806, 3.956, 8.678], [-6.09, 1.758, 8.678], [-8.374, -0.44, 8.678], [-2.284, 9.23, 8.678], [-4.568, 7.032, 8.678], [-6.851, 4.835, 8.678], [-9.135, 2.637, 8.678], [-8.12, 6.153, 7.0], [-8.881, -2.198, 7.0], [-1.269, 1.318, 7.0], [-3.552, -0.879, 7.0], [-5.836, -3.077, 7.0], [-9.643, 0.879, 7.0], [-2.03, 4.395, 7.0], [-4.314, 2.198, 7.0], [-6.598, 0.0, 7.0], [-0.507, 9.669, 7.0], [-2.791, 7.472, 7.0], [-5.075, 5.274, 7.0], [-7.359, 3.077, 7.0]]}, "structure_after_dft": {"cell_A": [[0.0, 11.427, 0.0], [-9.896, -5.714, 0.0], [0.0, 0.0, 35.242]], "symbols": ["W", "Se", "Se", "W", "Se", "Se", "W", "Se", "Se", "W", "Se", "Se", "W", "Se", "Se", "W", "Se", "Se", "W", "Se", "Se", "W", "Se", "Se", "W", "Se", "Se", "W", "Se", "Se", "W", "Se", "Se", "W", "Se", "Se", "Cl", "Cl", "Cl", "Cl", "Cl", "Cl", "Cl", "Cl", "Cl", "Cl", "Cl", "Cl", "Cl", "Ti", "Ti", "Ti", "Ti", "Ti", "Ti", "Ti", "Ti", "Ti", "Ti", "Ti", "Ti", "Ti", "C", "C", "C", "C", "C", "C", "C", "C", "C", "C", "C", "C", "C", "Ti", "Ti", "Ti", "Ti", "Ti", "Ti", "Ti", "Ti", "Ti", "Ti", "Ti", "Ti", "Ti", "Cl", "Cl", "Cl", "Cl", "Cl", "Cl", "Cl", "Cl", "Cl", "Cl", "Cl", "Cl", "Cl", "Cl", "Cl", "Cl", "Cl", "Cl", "Cl", "Cl", "Cl", "Cl", "Cl", "Cl", "Cl", "Cl", "Ti", "Ti", "Ti", "Ti", "Ti", "Ti", "Ti", "Ti", "Ti", "Ti", "Ti", "Ti", "Ti", "C", "C", "C", "C", "C", "C", "C", "C", "C", "C", "C", "C", "C", "Ti", "Ti", "Ti", "Ti", "Ti", "Ti", "Ti", "Ti", "Ti", "Ti", "Ti", "Ti", "Ti", "Cl", "Cl", "Cl", "Cl", "Cl", "Cl", "Cl", "Cl", "Cl", "Cl", "Cl", "Cl", "Cl"], "positions_A": [[-15.51, -0.117, 26.463], [-15.508, 1.789, 28.124], [-15.514, 1.785, 24.793], [-12.208, -0.117, 26.458], [-12.21, 1.787, 28.121], [-12.21, 1.785, 24.788], [-13.859, 2.738, 26.455], [-13.856, 4.641, 28.122], [-13.856, 4.644, 24.789], [-15.505, 5.593, 26.46], [-15.505, 7.497, 28.128], [-15.502, 7.501, 24.803], [-10.56, 2.735, 26.457], [-10.562, 4.64, 28.123], [-10.56, 4.639, 24.791], [-12.208, 5.595, 26.456], [-12.206, 7.499, 28.124], [-12.207, 7.505, 24.793], [-13.856, 8.454, 26.464], [-13.857, 10.36, 28.127], [-13.861, 10.362, 24.8], [-7.26, 2.735, 26.465], [-7.264, 4.642, 28.128], [-7.265, 4.639, 24.803], [-8.914, 5.594, 26.461], [-8.912, 7.499, 28.124], [-8.914, 7.497, 24.792], [-10.559, 8.453, 26.459], [-10.56, 10.357, 28.124], [-10.558, 10.357, 24.791], [-7.263, 8.451, 26.459], [-7.259, 10.354, 28.124], [-7.257, 10.354, 24.792], [-8.908, 11.305, 26.46], [-8.912, 13.21, 28.126], [-8.906, 13.206, 24.797], [0.004, 0.004, 21.357], [-0.762, 3.073, 21.362], [-3.051, 0.874, 21.355], [-5.333, -1.319, 21.358], [-7.606, -3.514, 21.36], [-1.522, 6.152, 21.36], [-3.806, 3.946, 21.346], [-6.097, 1.759, 21.342], [-8.379, -0.435, 21.358], [-2.284, 9.232, 21.361], [-4.56, 7.028, 21.355], [-6.844, 4.837, 21.341], [-9.136, 2.647, 21.35], [-8.119, 6.155, 19.671], [-8.881, -2.197, 19.676], [-1.269, 1.319, 19.674], [-3.554, -0.88, 19.674], [-5.835, -3.077, 19.673], [-9.643, 0.88, 19.673], [-2.029, 4.394, 19.673], [-4.314, 2.196, 19.668], [-6.6, -0.001, 19.671], [-0.508, 9.672, 19.672], [-2.79, 7.472, 19.674], [-5.072, 5.274, 19.668], [-7.359, 3.078, 19.666], [-9.389, -3.954, 18.576], [-0.253, 4.835, 18.577], [-2.537, 2.636, 18.575], [-4.822, 0.438, 18.574], [-7.106, -1.759, 18.576], [-1.015, 7.912, 18.576], [-3.296, 5.714, 18.574], [-5.582, 3.516, 18.571], [-7.868, 1.318, 18.573], [-1.777, -0.439, 18.576], [-4.059, 8.79, 18.576], [-6.342, 6.593, 18.574], [-8.628, 4.398, 18.573], [-0.001, 0.001, 17.479], [-0.761, 3.077, 17.479], [-3.045, 0.878, 17.478], [-5.329, -1.32, 17.479], [-7.612, -3.516, 17.479], [-1.522, 6.153, 17.479], [-3.805, 3.955, 17.477], [-6.091, 1.757, 17.476], [-8.374, -0.44, 17.479], [-2.284, 9.23, 17.479], [-4.566, 7.032, 17.478], [-6.851, 4.836, 17.476], [-9.136, 2.638, 17.477], [-8.12, 6.153, 15.796], [-8.881, -2.198, 15.796], [-1.269, 1.318, 15.796], [-3.552, -0.879, 15.796], [-5.836, -3.077, 15.796], [-9.643, 0.879, 15.796], [-2.03, 4.395, 15.796], [-4.314, 2.198, 15.796], [-6.598, 0.0, 15.796], [-0.507, 9.669, 15.796], [-2.791, 7.472, 15.796], [-5.075, 5.274, 15.796], [-7.359, 3.077, 15.796], [0.0, 0.0, 12.685], [-0.761, 3.077, 12.685], [-3.045, 0.879, 12.685], [-5.329, -1.318, 12.685], [-7.612, -3.516, 12.685], [-1.522, 6.153, 12.685], [-3.806, 3.956, 12.685], [-6.09, 1.758, 12.685], [-8.374, -0.44, 12.685], [-2.284, 9.23, 12.685], [-4.568, 7.032, 12.685], [-6.851, 4.835, 12.685], [-9.135, 2.637, 12.685], [-8.12, 6.153, 11.003], [-8.881, -2.198, 11.003], [-1.269, 1.318, 11.003], [-3.552, -0.879, 11.003], [-5.836, -3.077, 11.003], [-9.643, 0.879, 11.003], [-2.03, 4.395, 11.003], [-4.314, 2.198, 11.003], [-6.598, 0.0, 11.003], [-0.507, 9.669, 11.003], [-2.791, 7.472, 11.003], [-5.075, 5.274, 11.003], [-7.359, 3.077, 11.003], [-9.389, -3.956, 9.906], [-0.254, 4.835, 9.906], [-2.538, 2.637, 9.906], [-4.821, 0.44, 9.906], [-7.105, -1.758, 9.906], [-1.015, 7.911, 9.906], [-3.299, 5.714, 9.906], [-5.582, 3.516, 9.906], [-7.866, 1.318, 9.906], [-1.776, -0.44, 9.906], [-4.06, 8.79, 9.906], [-6.344, 6.593, 9.906], [-8.628, 4.395, 9.906], [0.0, 0.0, 8.81], [-0.761, 3.077, 8.81], [-3.045, 0.879, 8.81], [-5.329, -1.318, 8.81], [-7.612, -3.516, 8.81], [-1.522, 6.153, 8.81], [-3.806, 3.956, 8.81], [-6.09, 1.758, 8.81], [-8.374, -0.44, 8.81], [-2.284, 9.23, 8.81], [-4.568, 7.032, 8.81], [-6.851, 4.835, 8.81], [-9.135, 2.637, 8.81], [-8.12, 6.153, 7.126], [-8.881, -2.198, 7.126], [-1.269, 1.318, 7.126], [-3.552, -0.879, 7.126], [-5.836, -3.077, 7.126], [-9.643, 0.879, 7.126], [-2.03, 4.395, 7.126], [-4.314, 2.198, 7.126], [-6.598, 0.0, 7.126], [-0.507, 9.669, 7.126], [-2.791, 7.472, 7.126], [-5.075, 5.274, 7.126], [-7.359, 3.077, 7.126]]}}], "run_times": ["starting structure from the learned potential PET-MAD, 2 runs (13 to 166 atoms): 24 to 63 s each on 16 vCPUs (AMD EPYC).", "r²SCAN+rVV10 relaxation in our DFT code (13 atoms): 39 s on 16 vCPUs (AMD EPYC).", "r²SCAN+rVV10 single point in our DFT code (13 atoms): 19 s on 16 vCPUs (AMD EPYC).", "r²SCAN+rVV10 single points on the whole and its two parts in our DFT code (13 atoms): 15 s on 16 vCPUs (AMD EPYC).", "r²SCAN+rVV10 relaxation in our DFT code (166 atoms): 684 s on 60 vCPUs (AMD EPYC).", "r²SCAN+rVV10 single point in our DFT code (166 atoms): 520 s on 60 vCPUs (AMD EPYC).", "r²SCAN+rVV10 single points on the whole and its two parts in our DFT code (166 atoms): 178 s on 60 vCPUs (AMD EPYC)."]}